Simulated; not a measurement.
{"formula": "CaLa2CoO6", "space_group": "P-1", "property": "electric field gradients and quadrupole couplings", "method": {"name": "r²SCAN+U (U = 2.3 eV on Co)", "program": "dft", "known_error": "In our tests on 74 crystals, none a known magnet or with a U, 83 quadrupole couplings lay typically 10% from the measured ones, but small ones can be far off, and in four salts with nearly degenerate d orbitals Fe's Mössbauer splittings were mostly 1.6 to 3 times too large."}, "notes": ["The gradients are for atoms at rest. Vzz is the tensor's principal value of largest size. A coupling is the size of eQVzz/h, for the isotope's tabulated quadrupole moment Q (Stone, IAEA, INDC(NDS)-0833, 2021). A site's number counts its element's sites in the structure's order.", "The gradients are those of the magnetic state, whose order, uneven filling of the orbitals or slight distortion can give a site a gradient or an asymmetry that the structure's symmetry forbids. Where it makes a site's atoms differ, the largest is given. An NQR line leaves out the hyperfine field of that order, which would split it.", "The remaining notes are on the crystal's structure and ground state.", "The crystal's structure is within 0.1 Å of space group R-3.", "In our tests on oxides, the gap in r²SCAN with a U missed measured ones by 0.5 eV on average, and was about as often too wide as too narrow.", "r²SCAN+U can choose the wrong magnetic order, or give one to a crystal that really has none."], "caution": "The crystal's structure or ground state is in some doubt; see the notes after the results.", "structure": {"cell": {"a": 5.568, "b": 5.564, "c": 18.846, "alpha": 83.32, "beta": 83.32, "gamma": 62.24}, "sites": [["Ca", "2i", 0.1243, 0.1256, 0.625], ["Ca", "2i", 0.374, 0.3749, 0.8749], ["La", "2i", 0.0513, 0.0538, 0.8105], ["La", "2i", 0.198, 0.1966, 0.439], ["La", "2i", 0.3045, 0.3033, 0.0606], ["La", "2i", 0.4462, 0.4466, 0.6892], ["Co", "1a", 0, 0, 0], ["Co", "1h", 0.5, 0.5, 0.5], ["Co", "2i", 0.2512, 0.2497, 0.25], ["O", "2i", 0.0081, 0.8411, 0.6966], ["O", "2i", 0.0294, 0.3883, 0.1722], ["O", "2i", 0.0747, 0.5965, 0.2861], ["O", "2i", 0.1792, 0.6528, 0.9639], ["O", "2i", 0.2232, 0.8651, 0.0779], ["O", "2i", 0.2428, 0.411, 0.5542], ["O", "2i", 0.2575, 0.0908, 0.9466], ["O", "2i", 0.2778, 0.6348, 0.4223], ["O", "2i", 0.3242, 0.849, 0.536], ["O", "2i", 0.4277, 0.9026, 0.214], ["O", "2i", 0.4731, 0.1109, 0.3277], ["O", "2i", 0.4898, 0.6594, 0.8033]], "relaxed_in": "r²SCAN+U (U = 2.3 eV on Co)", "starting_structure": "a calculated one from the Materials Project"}, "values": {"sites": {"Ca1": {"Vzz_1e21_V_per_m2": 2.48, "asymmetry": 0.06, "isotope": "43Ca", "quadrupole_coupling_size_MHz": 2.45, "highest_NQR_line_MHz": 0.524}, "Ca2": {"Vzz_1e21_V_per_m2": 2.45, "asymmetry": 0.03, "isotope": "43Ca", "quadrupole_coupling_size_MHz": 2.42, "highest_NQR_line_MHz": 0.518}, "La1": {"Vzz_1e21_V_per_m2": 11.7, "asymmetry": 0.07, "isotope": "139La", "quadrupole_coupling_size_MHz": 58.4, "highest_NQR_line_MHz": 12.5}, "La2": {"Vzz_1e21_V_per_m2": 11.6, "asymmetry": 0.12, "isotope": "139La", "quadrupole_coupling_size_MHz": 57.7, "highest_NQR_line_MHz": 12.3}, "La3": {"Vzz_1e21_V_per_m2": 11.3, "asymmetry": 0.06, "isotope": "139La", "quadrupole_coupling_size_MHz": 56.2, "highest_NQR_line_MHz": 12.0}, "La4": {"Vzz_1e21_V_per_m2": 11.3, "asymmetry": 0.08, "isotope": "139La", "quadrupole_coupling_size_MHz": 56.5, "highest_NQR_line_MHz": 12.1}, "Co1": {"Vzz_1e21_V_per_m2": 15.1, "asymmetry": 0.15, "Vzz_axis": "at 54° to its shortest bond (to O)", "isotope": "59Co", "quadrupole_coupling_size_MHz": 153, "highest_NQR_line_MHz": 32.8}, "Co2": {"Vzz_1e21_V_per_m2": 15.0, "asymmetry": 0.22, "Vzz_axis": "at 54° to its shortest bond (to O)", "isotope": "59Co", "quadrupole_coupling_size_MHz": 153, "highest_NQR_line_MHz": 32.6}, "Co3": {"Vzz_1e21_V_per_m2": 15.1, "asymmetry": 0.2, "Vzz_axis": "at 54° to its shortest bond (to O)", "isotope": "59Co", "quadrupole_coupling_size_MHz": 153, "highest_NQR_line_MHz": 32.7}, "O1": {"Vzz_1e21_V_per_m2": 7.57, "asymmetry": 0.49, "isotope": "17O", "quadrupole_coupling_size_MHz": 4.68, "highest_NQR_line_MHz": 1.35}, "O2": {"Vzz_1e21_V_per_m2": 7.51, "asymmetry": 0.25, "isotope": "17O", "quadrupole_coupling_size_MHz": 4.65, "highest_NQR_line_MHz": 1.38}, "O3": {"Vzz_1e21_V_per_m2": 7.48, "asymmetry": 0.23, "isotope": "17O", "quadrupole_coupling_size_MHz": 4.63, "highest_NQR_line_MHz": 1.37}, "O4": {"Vzz_1e21_V_per_m2": 7.49, "asymmetry": 0.24, "isotope": "17O", "quadrupole_coupling_size_MHz": 4.63, "highest_NQR_line_MHz": 1.37}, "O5": {"Vzz_1e21_V_per_m2": 7.57, "asymmetry": 0.5, "isotope": "17O", "quadrupole_coupling_size_MHz": 4.68, "highest_NQR_line_MHz": 1.35}, "O6": {"Vzz_1e21_V_per_m2": 7.54, "asymmetry": 0.25, "isotope": "17O", "quadrupole_coupling_size_MHz": 4.67, "highest_NQR_line_MHz": 1.38}, "O7": {"Vzz_1e21_V_per_m2": 7.47, "asymmetry": 0.24, "isotope": "17O", "quadrupole_coupling_size_MHz": 4.62, "highest_NQR_line_MHz": 1.37}, "O8": {"Vzz_1e21_V_per_m2": 7.45, "asymmetry": 0.23, "isotope": "17O", "quadrupole_coupling_size_MHz": 4.61, "highest_NQR_line_MHz": 1.37}, "O9": {"Vzz_1e21_V_per_m2": 7.57, "asymmetry": 0.49, "isotope": "17O", "quadrupole_coupling_size_MHz": 4.69, "highest_NQR_line_MHz": 1.35}, "O10": {"Vzz_1e21_V_per_m2": 7.49, "asymmetry": 0.23, "isotope": "17O", "quadrupole_coupling_size_MHz": 4.64, "highest_NQR_line_MHz": 1.38}, "O11": {"Vzz_1e21_V_per_m2": 7.49, "asymmetry": 0.25, "isotope": "17O", "quadrupole_coupling_size_MHz": 4.64, "highest_NQR_line_MHz": 1.37}, "O12": {"Vzz_1e21_V_per_m2": 7.6, "asymmetry": 0.49, "isotope": "17O", "quadrupole_coupling_size_MHz": 4.71, "highest_NQR_line_MHz": 1.35}}}, "ground_state": {"method": "r²SCAN+U", "program": "dft", "energy_above_hull_meV_per_atom": 43, "magnetic_order": "ferrimagnetic", "kind_of_order_is_decided_in_this_method": false}, "notes_on_the_results": {"notes": ["By Löwdin's projections, Co1's d orbitals hold 7.04 electrons, and dxy + dx²−y² − (dxz + dyz)/2 − dz² is +0.50, with z along the axis of Vzz; Co2's d orbitals hold 7.04 electrons, and dxy + dx²−y² − (dxz + dyz)/2 − dz² is +0.50, with z along the axis of Vzz; Co3's d orbitals hold 7.04 electrons, and dxy + dx²−y² − (dxz + dyz)/2 − dz² is +0.50, with z along the axis of Vzz. These counts move charge from anions to cations, so they compare only between sites with like neighbours, and to about 0.03 electron. A positive imbalance makes Vzz more positive, but uneven p orbitals, which aren't counted, often outweigh it.", "The remaining notes are on the crystal's structure and ground state.", "The magnetic order is undecided, since the lowest states are too close to rank with confidence. Its opposed Co moments are equal, as in an antiferromagnet, and it counts as ferrimagnetic only because no symmetry relates their sites.", "The electrons with a U may settle in several states, and this is the lowest that a search found in this cell."]}, "run_times": {"this_property": ["r²SCAN+U single point with electric field gradients (40 atoms, 112 k-points, spin-polarised): 3.8 min on 16 vCPUs (AMD EPYC).", "r²SCAN+U single point (40 atoms, 112 k-points, spin-polarised): 5.2 min on 16 vCPUs (AMD EPYC).", "Together these used 2.4 vCPU-hours."]}}